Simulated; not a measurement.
{"material": "amorphous Ge₅₁Ti₄₉ oxide", "nominal_atomic_percent": {"Ge": 17.0, "O": 66.67, "Ti": 16.33}, "how_its_cells_were_made": "The learned potential PET-MAD-S 1.6 cooled 6 melts of about 100 atoms (starting temperature 3100 to 3500 K) at 68 to 77 K/ps, with its pressure corrected to DFT's, to 45% of their starting temperature, and then to 300 K in a few ps. VASP, in r²SCAN+rVV10 without spin, then relaxed each glass's atoms and volume at 0 K. Springs kept the hot anions from pairing. So fast a quench leaves more disorder than a real glass has, and the composition may really crystallise or unmix.", "cell": "Number 5 of 6. One cell's values scatter about the glass's.", "atoms_in_the_cell": {"Ge": 17, "O": 66, "Ti": 16}, "structure": {"method": "A learned potential's quench, last relaxed in r²SCAN+rVV10 by our DFT code.", "cubic_cell_side_angstrom": 10.755, "positions_angstrom": {"Ge": [[10.0, 0.85, 4.59], [1.73, 9.87, 8.77], [7.84, 2.32, 9.93], [6.06, 4.8, 9.4], [10.31, 4.1, 0.02], [6.16, 7.21, 2.77], [2.1, 7.09, 1.77], [3.53, 9.37, 6.21], [7.75, 5.32, 4.4], [1.72, 4.03, 2.2], [1.24, 6.23, 6.87], [2.9, 6.01, 9.6], [5.01, 2.86, 0.75], [7.49, 7.51, 10.65], [9.22, 0.28, 8.64], [3.63, 2.14, 3.41], [0.29, 0.1, 1.82]], "O": [[5.96, 0.34, 8.92], [4.72, 6.43, 3.46], [10.25, 5.61, 9.89], [7.42, 10.21, 1.9], [4.79, 3.07, 2.46], [6.7, 3.24, 8.93], [4.51, 10.63, 6.95], [8.38, 0.57, 10.22], [5.28, 4.5, 0.17], [4.15, 2.13, 5.06], [7.04, 5.61, 2.85], [1.65, 7.1, 5.4], [8.7, 3.47, 0.16], [6.05, 7.35, 1.01], [6.13, 0.84, 3.82], [7.7, 3.75, 5.07], [3.53, 0.66, 2.52], [2.31, 0.86, 8.86], [0.06, 4.25, 1.69], [6.6, 8.96, 10.05], [0.07, 10.53, 8.5], [2.03, 9.3, 7.1], [4.39, 6.89, 9.81], [6.89, 1.78, 6.51], [2.06, 5.99, 0.34], [0.57, 3.09, 9.79], [4.06, 1.9, 10.33], [8.67, 4.58, 7.59], [4.94, 10.13, 0.88], [8.25, 10.01, 7.64], [2.29, 6.8, 8.16], [1.21, 0.96, 0.62], [6.02, 8.01, 7.65], [2.6, 7.94, 3.35], [6.53, 1.89, 0.5], [3.12, 9.95, 4.63], [8.75, 7.3, 1.13], [8.62, 10.56, 4.46], [1.43, 9.86, 2.68], [5.22, 5.17, 7.89], [9.73, 2.12, 5.73], [10.04, 9.75, 0.9], [4.04, 5.3, 5.8], [6.9, 6.32, 5.62], [8.9, 2.02, 8.36], [6.36, 9.91, 5.67], [7.65, 8.05, 3.48], [10.29, 1.27, 2.88], [4.14, 2.45, 7.59], [0.34, 7.35, 1.69], [10.31, 8.46, 3.97], [2.05, 2.94, 3.52], [7.31, 6.04, 9.56], [4.2, 7.78, 5.8], [2.24, 5.58, 2.88], [2.64, 3.36, 0.89], [3.6, 9.59, 9.28], [1.72, 4.53, 6.73], [3.08, 4.34, 9.07], [9.39, 5.9, 4.1], [5.32, 8.92, 3.19], [0.57, 10.62, 5.16], [3.26, 8.34, 1.11], [8.98, 7.89, 9.52], [1.11, 8.63, 9.91], [10.37, 6.7, 7.27]], "Ti": [[3.69, 9.6, 2.65], [7.08, 9.99, 3.8], [4.58, 8.62, 10.48], [1.18, 9.09, 4.42], [3.48, 4.12, 7.27], [6.47, 9.78, 7.55], [10.37, 8.17, 0.09], [6.63, 10.63, 0.43], [5.48, 6.61, 6.63], [4.25, 0.97, 8.66], [9.37, 7.31, 2.98], [9.18, 6.06, 8.47], [2.01, 2.14, 10.33], [8.34, 2.94, 6.59], [3.29, 6.39, 4.48], [5.6, 1.04, 5.51]]}}, "density": {"method": "The volume that VASP's r²SCAN+rVV10 gave after the learned potential's quench.", "known_error": "It was 4% from the measured density (root mean square) in 45 oxide glasses and dense films.", "g_per_cm3": 4.08}, "thermal_conductivity": {"method": "Calculated by the harmonic theory of Allen and Feldman, in r²SCAN+rVV10 without spin, by our plane-wave PAW DFT code. That relaxed the cell's atoms again at its volume, to 0.003 eV/Å, and found its force constants by perturbation theory, at 500 eV and Γ. They were interpolated to 4×4×4 wavevectors, with the long-ranged forces of the Born charges. A mode's diffusivity sums its couplings to the others by the heat flux, and we gave that sum's delta function a Gaussian's standard deviation of 1.2 meV, which is four spacings of the lower half of the modes. The modes have Bose–Einstein statistics, and the structure is frozen at every temperature. Anharmonicity, the long free paths of sound waves, any electrons' heat and a film's interfaces are left out.", "known_error": "It usually reads low, and it failed its check on films. For about 55 bulk oxide glasses at room temperature, it gave a median 0.8 of the measured value, and 0.65 to 1.1 for eight in ten. About a quarter of those were measured as diffusivities, which we multiplied by our own heat capacities. For 19 oxide and nitride films the median was 0.8 too, but that range was 0.5 to 1.6, and it predicted the changes between one laboratory's films no better than assuming none. In–Zn and In–Ga–Zn oxides read 0.45 to 0.75, and no oxide of Hf or Zr could be checked. Other temperatures are nearly unchecked, and the cold values can be much lower still, as Si₃N₄'s was at 100 K.", "at_300_k_w_per_m_k": 0.82, "along_x_y_and_z_at_300_k_w_per_m_k": [0.865, 0.809, 0.786], "by_temperature_w_per_m_k": {"100 K": 0.409, "150 K": 0.567, "200 K": 0.679, "250 K": 0.76, "300 K": 0.82, "400 K": 0.899, "500 K": 0.946, "600 K": 0.975}}, "dielectric_response": {"method": "Perturbation theory in r²SCAN+rVV10 by our DFT code, on a shifted 2×2×2 mesh, with the ions' part from the harmonic modes at Γ. One soft mode can dominate that part in a cell.", "known_error": "These weren't themselves checked against measurements. In 356 oxide cells both constants were a median 2% above those of a method in VASP, whose static constant erred by about 25% against measured oxides. That one was 1.6 to 1.8 times too high for five of nine films with much La or Zr, and only 0.4 to 0.6 of the four highest measured constants, those of Nb₂O₅, SrTa₂O₆, LaLuO₃ and a bismuth borate.", "electronic_dielectric_constant": 3.99, "static_dielectric_constant": 13.5, "mean_born_charges_e": {"Ge": 3.82, "O": -2.13, "Ti": 4.74}}, "run_times": ["r²SCAN+rVV10 relaxation, perturbation theory with a field and Allen–Feldman sums in our DFT code (99 atoms): 570 s on 16 vCPUs (AMD EPYC)."]}